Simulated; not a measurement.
{"formula": "C6H18Cl2N2O2", "space_group": "P-1", "property": "orbital make-up of the electronic states", "method": {"name": "r²SCAN+rVV10, with Löwdin's projections of the states", "program": "our DFT code", "known_error": "In our tests on 61 crystals, our DFT code and VASP agreed within 0.05 eV on a centre and 1 point on a share nine times in ten, but another choice of orbitals often changes a share by 10 to 60% of itself, and typically moves a centre by 0.1 eV, or by 0.3 for an early metal's d and 0.7 for a metal's p."}, "notes": ["Our DFT code projects the states on free atoms' orbitals, made orthogonal by Löwdin's method, and our own script averages over energy, so counts and shares are approximate.", "A shell's centre is the mean energy of the middle 80% of its filled states, over all its element's atoms, and its marks are the means around their 10% and 90% points. Its count includes its share of the bonds, so a formally empty shell has one too.", "Energies are from the valence-band top, and states are counted down to −12 eV. A shell may have gaps between its marks, so its centre is a mean and needn't be a level. Weight in a distant band can pull a mark far out, and the centre too.", "The shares of the highest filled and the lowest empty state are means over any states that are degenerate with them. Those within 0.3 eV can differ, since a flatter band nearby can outweigh that state.", "The remaining notes are on the crystal's structure and ground state.", "In a crystal of molecules, the gap in r²SCAN+rVV10 was typically 35 to 45% narrower than by G₀W₀ in our tests."], "caution": "Some of these results are doubtful; see the notes after them.", "values": {"filled_shells": {"C 2p": {"electrons_per_atom": 2.9, "centre_eV": -5.16, "lower_mark_eV": -8.6, "upper_mark_eV": -2.6}, "H 1s": {"electrons_per_atom": 0.6, "centre_eV": -5.49, "lower_mark_eV": -9.6, "upper_mark_eV": -2.6}, "O 2p": {"electrons_per_atom": 4.8, "centre_eV": -3.55, "lower_mark_eV": -7.5, "upper_mark_eV": -0.6}, "N 2p": {"electrons_per_atom": 3.6, "centre_eV": -7.0, "lower_mark_eV": -10.2, "upper_mark_eV": -3.5}, "Cl 3p": {"electrons_per_atom": 5.7, "centre_eV": -0.53, "lower_mark_eV": -1.2, "upper_mark_eV": -0.1}}, "shares_within_0.3_eV_of_the_valence_band_top_percent": {"Cl 3p": 87, "O 2p": 6, "C 2p": 4, "H 1s": 1, "N 2p": 1, "the rest": 1}, "shares_within_0.3_eV_of_the_conduction_band_bottom_percent": {"H 1s": 41, "C 2p": 16, "O 2p": 1, "N 2p": 1, "Cl 3p": 1, "the rest": 39}, "shares_of_the_highest_filled_state_percent": {"Cl 3p": 92, "C 2p": 5, "O 2p": 1, "H 1s": 1, "N 2p": 1, "the rest": 1}, "shares_of_the_lowest_empty_state_percent": {"H 1s": 44, "C 2p": 11, "N 2p": 2, "O 2p": 1, "the rest": 42}}, "structure": {"cell": {"a": 7.88, "b": 8.966, "c": 8.942, "alpha": 117.4, "beta": 105.63, "gamma": 98.33}, "sites": [["C", "2i", 0.1224, 0.2587, 0.1274], ["C", "2i", 0.1738, 0.4418, 0.2915], ["C", "2i", 0.1975, 0.0761, 0.8655], ["C", "2i", 0.2383, 0.3973, 0.9795], ["C", "2i", 0.2847, 0.5743, 0.1507], ["C", "2i", 0.3129, 0.0724, 0.7535], ["H", "2i", -0.0198, 0.217, 0.0316], ["H", "2i", 0.0494, 0.036, 0.7857], ["H", "2i", 0.099, 0.358, 0.8803], ["H", "2i", 0.0764, 0.4421, 0.3579], ["H", "2i", 0.1815, 0.3936, 0.6171], ["H", "2i", 0.1414, 0.1638, 0.1697], ["H", "2i", 0.186, 0.2062, 0.4769], ["H", "2i", 0.1223, 0.8268, 0.5338], ["H", "2i", 0.2227, 0.9907, 0.9199], ["H", "2i", 0.271, 0.674, 0.1149], ["H", "2i", 0.2823, 0.1511, 0.6927], ["H", "2i", 0.3149, 0.4796, 0.3897], ["H", "2i", 0.321, 0.8138, 0.6467], ["H", "2i", 0.3384, 0.4042, 0.9177], ["H", "2i", 0.3178, 0.8932, 0.508], ["H", "2i", 0.3849, 0.2897, 0.1111], ["H", "2i", 0.4286, 0.615, 0.2455], ["H", "2i", 0.461, 0.1182, 0.8344], ["O", "2i", 0.1115, 0.2673, 0.5421], ["O", "2i", 0.1618, 0.5695, 0.2402], ["N", "2i", 0.2467, 0.2576, 0.0265], ["N", "2i", 0.2656, 0.889, 0.6002], ["Cl", "2i", 0.3057, 0.0288, 0.3314], ["Cl", "2i", 0.3347, 0.6684, 0.7937]], "relaxed_in": "r²SCAN+rVV10", "starting_structure": "a measured one from the Crystallography Open Database"}, "ground_state": {"method": "r²SCAN+rVV10", "program": "our DFT code", "energy_above_hull_meV_per_atom": 132, "magnetic_order": "none"}, "notes_on_the_results": {"notes": ["What a shell has below the lowest energy that is counted, as in the 2s bands of N, O and F, is left out, so its count can be short. That limit may run through a band here, so the marks and centres of N 2p may depend on it.", "The rest of the states lies in shells that aren't named, such as most elements' outer s, or in no orbital, as between the atoms. At the lowest empty state it is so large that the named shells are a poor description.", "The remaining notes are on the crystal's structure and ground state.", "Its volume ends 5% smaller than in the measured structure from which it began. The calculation leaves out thermal and zero-point expansion."]}, "run_times": {"this_property": ["Our DFT code, r²SCAN+rVV10 single point with density of states (60 atoms, 4×4×4 k-mesh, 8×8×8 k-mesh for the density of states): 2.6 min on 16 vCPUs (Intel Xeon)."]}}